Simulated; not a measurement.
{"molecule": "NiCl2(thf)", "what": "The cross section and rate for the ionisation of dichloro(tetrahydrofuran)nickel by electrons, with its polarisability, in the gas", "formula": "C4H8Cl2NiO", "ligands": {"thf": "tetrahydrofuran"}, "about": "Each species is calculated as one molecule in vacuum, in its lowest form found. Molecules are chosen to fill series, and some have never been made.", "series": ["The ions of MCl2(thf), in the gas", "The ions of NiCl2L (L neutral), in the gas"], "method": {"structure": "The lowest form found of the neutral, a triplet, from starts that the learned potential OrbMol-v2 proposed. It was relaxed in ωB97X-D3(BJ), in PySCF.", "cross_section": "The binary-encounter-Bethe (BEB) model of Kim and Rudd (Phys. Rev. A 50, 3954), a formula with no fitted constant, on the binding and kinetic energies of Hartree–Fock orbitals from PySCF 2.15.1. Those are in def2-TZVP. The level with the largest share (84%) of the orbital that ωB97X-D3(BJ)'s ion lacks is moved to ωB97M-V's vertical ionisation energy, as is any that lies above that, and the others keep Hartree–Fock's energies, which are often too deep. The rates depend strongly on those levels, so they're rougher than the peak. It's the total over all the ions that a collision gives, but leaves out excitation followed by autoionisation. Orbitals of like energies are listed together. Atoms beyond Ne have that basis uncontracted, and SBKJC core potentials, after Huo and Kim (Chem. Phys. Lett. 319, 576). Ionisation from those cores is left out.", "on_G₀W₀'s_levels": "The same sum, on ωB97X-D3(BJ)'s orbitals in that basis, with their binding energies from PySCF's G₀W₀ (density-fitted, by analytic continuation), and with no level moved. Each estimates a band of the photoelectron spectrum, without spin–orbit coupling, though beyond about 20 eV a real band often breaks up into satellites. Levels that DFT puts deeper than 40 eV only keep DFT's energies, and are marked so. A level's make-up is Löwdin's, in the free atoms' orbitals. Each spin has levels of its own, which only roughly stand for the ion's multiplets.", "dipole_and_polarisability": "ωB97M-V without its VV10 term, in PySCF, with all electrons in x2c-TZVPPall and diffuse functions. The polarisability is the electronic part alone, from the dipole in small static fields."}, "checks_against_measurements": ["On 1 measured peak cross section of a transition metal's compound, BEB on Hartree–Fock's levels is off by 0.30 Å² (2.0%), but that is too few to judge. BEB on G₀W₀'s levels is off by 9.7%.", "The rates, and the cross sections away from the peak, aren't checked.", "On 23 measured first photoelectron bands of transition metals' compounds (mostly closed shells), G₀W₀ is off by a mean of 0.25 eV (2.6%) and at most 0.7 eV, which passes the limit of 5% that was set beforehand. Their deeper levels aren't checked.", "On 16 measured polarisabilities (of hydrides, halides, three metallocenes and OsO4), ωB97M-V is off by a mean of 0.31 Å³ (3.6%), which passes the limit of 6% that was set beforehand, as do its trends. It had no case like this one, so this counts as unchecked."], "doubts": ["Some of these results are doubtful; see the notes after them."], "vertical_ionisation_energy_eV": {"ωB97M-V": 10.1, "PBE0-D3(BJ)": 9.69, "r²SCAN-D4": 9.15, "B2GP-PLYP-D3(BJ)": 10.27}, "Hartree–Fock_orbitals_[binding_eV,kinetic_eV,electrons]": [[11.2, 35.6, 1, "moved to the ionisation energy"], [11.4, 30.5, 3], [11.7, 23.4, 4], [12.4, 27.4, 2], [12.7, 40.0, 1], [12.8, 51.8, 2], [12.9, 44.5, 1], [13.8, 30.2, 2], [14.1, 36.6, 2], [14.5, 35.2, 2], [15.4, 47.5, 2], [16.4, 40.2, 1], [16.4, 49.2, 1], [17.0, 28.1, 2], [17.1, 104.8, 1], [17.4, 49.2, 1], [17.8, 179.4, 1], [17.9, 210.9, 1], [18.4, 203.9, 1], [19.4, 113.5, 1], [19.5, 125.1, 1], [19.9, 37.6, 2], [20.1, 191.2, 3], [21.6, 247.8, 1], [21.7, 184.9, 1], [23.1, 39.4, 3], [23.4, 58.8, 1], [28.0, 21.9, 3], [28.2, 16.8, 1], [28.2, 33.4, 2], [29.9, 40.4, 2], [38.9, 66.7, 2], [86.9, 125.7, 3], [94.0, 127.6, 3], [133.5, 66.2, 1], [139.5, 66.9, 1], [307.1, 436.0, 8], [561.1, 794.4, 2]], "BEB_cross_section_Å²": {"12 eV": 0.265, "15 eV": 2.17, "20 eV": 6.13, "30 eV": 12.2, "50 eV": 17.7, "70 eV": 19.1, "100 eV": 19.0, "200 eV": 15.6, "500 eV": 9.52, "1000 eV": 5.89}, "its_peak": {"eV": 80, "Å²": 19.3}, "BEB_rate_coefficient_for_Maxwellian_electrons_m³_per_s": {"kT = 2 eV": {"value": 3e-16, "with_the_methods'_highest_and_lowest_ionisation_energies": [2.9e-16, 3.4e-16]}, "kT = 3 eV": {"value": 2.9e-15, "with_the_methods'_highest_and_lowest_ionisation_energies": [2.9e-15, 3.1e-15]}, "kT = 5 eV": {"value": 2.1e-14, "with_the_methods'_highest_and_lowest_ionisation_energies": [2.1e-14, 2.2e-14]}, "kT = 10 eV": {"value": 1.2e-13, "with_the_methods'_highest_and_lowest_ionisation_energies": [1.2e-13, 1.2e-13]}}, "on_G₀W₀'s_levels": {"G₀W₀_levels_[binding_eV,kinetic_eV,electrons,make-up]": [[10.2, 63.7, 1, "86% Cl 3p"], [10.6, 52.2, 2, "87% Cl 3p"], [10.7, 42.2, 1, "94% Cl 3p"], [10.8, 35.9, 1, "87% Cl 3p"], [11.1, 29.5, 1, "93% Cl 3p"], [11.1, 35.7, 2, "84% Cl 3p"], [11.2, 64.1, 1, "47% O 2p"], [11.4, 51.5, 1, "44% O 2p, 21% Cl 3p"], [11.4, 124.1, 1, "45% Ni 3d, 41% Cl 3p"], [11.5, 35.0, 1, "89% Cl 3p"], [11.7, 31.6, 1, "92% Cl 3p"], [11.7, 55.3, 1, "69% Cl 3p"], [12.2, 210.6, 1, "87% Ni 3d"], [13.1, 30.7, 2, "52% C 2p, 46% H 1s"], [13.2, 64.2, 2, "62% C 2p"], [13.3, 40.3, 1, "77% C 2p"], [13.3, 160.5, 1, "65% Ni 3d"], [13.5, 114.5, 2, "37% Ni 3d, 24% C 2p"], [13.6, 40.3, 1, "70% C 2p, 22% H 1s"], [13.6, 220.4, 1, "88% Ni 3d"], [14.1, 76.3, 1, "25% C 2p, 21% Ni 3d"], [14.2, 194.0, 1, "78% Ni 3d"], [14.5, 139.0, 1, "51% Ni 3d"], [15.2, 176.7, 1, "69% Ni 3d"], [15.3, 40.4, 1, "47% C 2p, 26% H 1s"], [15.3, 59.6, 1, "42% C 2p, 23% H 1s"], [15.3, 148.5, 1, "56% Ni 3d, 27% C 2p"], [15.4, 117.4, 1, "41% Ni 3d, 38% C 2p"], [16.0, 27.7, 1, "66% C 2p, 30% H 1s"], [16.1, 47.4, 1, "38% C 2p, 35% O 2p"], [16.1, 54.7, 1, "36% C 2p, 34% O 2p"], [18.1, 30.8, 2, "58% C 2p"], [18.1, 36.7, 1, "40% C 2p, 30% O 2p"], [18.3, 47.7, 1, "35% C 2p, 32% O 2p"], [20.8, 39.0, 2, "31% C 2p, 28% C 2s"], [20.8, 43.1, 2, "33% C 2s, 26% H 1s"], [23.7, 18.6, 1, "89% Cl 3s"], [23.8, 16.4, 1, "88% Cl 3s"], [24.0, 20.8, 2, "78% Cl 3s"], [24.6, 33.0, 1, "35% C 2s, 30% Cl 3s"], [24.8, 38.5, 1, "47% C 2s"], [26.0, 41.9, 2, "53% C 2s"], [33.2, 66.5, 2, "60% O 2s"], [75.3, 125.4, 3, "100% Ni 3p", "DFT's"], [78.3, 126.6, 3, "100% Ni 3p", "DFT's"], [116.4, 66.0, 1, "99% Ni 3s", "DFT's"], [119.1, 66.4, 1, "99% Ni 3s", "DFT's"], [281.1, 435.5, 8, "99% C 1s", "DFT's"], [524.8, 793.8, 2, "100% O 1s", "DFT's"]], "BEB_cross_section_Å²": {"12 eV": 0.544, "15 eV": 2.74, "20 eV": 7.03, "30 eV": 13.6, "50 eV": 19.6, "70 eV": 21.3, "100 eV": 21.2, "200 eV": 17.7, "500 eV": 10.9, "1000 eV": 6.75}, "its_peak": {"eV": 82, "Å²": 21.5}, "BEB_rate_coefficient_for_Maxwellian_electrons_m³_per_s": {"kT = 2 eV": 3.9e-16, "kT = 3 eV": 3.6e-15, "kT = 5 eV": 2.5e-14, "kT = 10 eV": 1.4e-13}, "agreement": "Its first level, at 10.20 eV, is 1% above ωB97M-V's vertical ionisation energy without its spin–orbit shift. Its peak is 11% above that on Hartree–Fock's levels, and its rate at kT = 3 eV is 23% above theirs."}, "in_ωB97M-V": {"dipole_moment_D": 6.33, "mean_polarisability_Å³": 15.7}, "atoms_in_ωB97X-D3(BJ)_Å": "Ni 0.000 0.000 0.000; Cl -1.263 -0.482 -1.653; Cl 1.017 -0.330 1.848; C 0.765 3.948 -1.505; C 2.045 3.695 -0.703; C 1.624 2.587 0.251; O 0.621 1.837 -0.487; C 0.211 2.542 -1.689; H 0.061 4.564 -0.924; H 0.944 4.449 -2.467; H 2.406 4.585 -0.168; H 2.852 3.344 -1.367; H 1.150 2.972 1.168; H 2.426 1.894 0.535; H 0.650 2.023 -2.556; H -0.882 2.482 -1.760", "notes_on_the_results": {"doubts": ["In B2GP-PLYP-D3(BJ), NiCl2(thf)⁺ at the neutral's structure slid away from the electronic state that it started in."]}, "run_times": ["ωB97X-D3(BJ) relaxations of a neutral species, with its vibrations, and its single points in four functionals and with spin–orbit coupling, and its ions at that structure, its Hartree–Fock orbitals and its dipole in small fields, in PySCF (16 atoms): 2,881 s on 8 vCPUs (AMD EPYC).", "ωB97X-D3(BJ) single points of a neutral and its cation, with the neutral's Hartree–Fock orbitals and G0W0 levels, in PySCF (16 atoms): 542 s on 8 vCPUs (Intel Xeon)."]}